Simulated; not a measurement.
{"formula": "CaBi2B4O10", "space_group": "P-1", "property": "electric field gradients and quadrupole couplings", "method": {"name": "r²SCAN", "program": "dft", "known_error": "In our tests on 74 crystals, 83 quadrupole couplings of various elements lay typically 10% from the measured ones, and within 25% four times in five, though small ones can be far off."}, "notes": ["The gradients are for atoms at rest. Vzz is the tensor's principal value of largest size. A coupling is the size of eQVzz/h, for the isotope's tabulated quadrupole moment Q (Stone, IAEA, INDC(NDS)-0833, 2021, and for Bi arXiv:2503.19488). A site's number counts its element's sites in the structure's order. The gradients are calculated with harder PAW data than usual, which can change the gradients at elements other than Bi by about a tenth.", "Spin–orbit coupling is left out, which can move the gradients at and beside Bi. In our tests it moved some heavy elements' by next to nothing, and Bi's in Bi₂Se₃ by over half.", "The remaining notes are on the crystal's structure and ground state.", "With spin–orbit coupling a gap in r²SCAN is usually too narrow, so it needn't be nearer the real one than the gap without."], "structure": {"cell": {"a": 6.651, "b": 6.867, "c": 9.566, "alpha": 93.68, "beta": 108.69, "gamma": 100.78}, "sites": [["Ca", "2i", 0.0331, 0.3754, 0.1727], ["Bi", "2i", 0.2613, 0.8694, 0.3286], ["Bi", "2i", 0.3059, 0.4689, 0.6002], ["B", "2i", 0.1473, 0.8826, 0.6331], ["B", "2i", 0.204, 0.1786, 0.8309], ["B", "2i", 0.3891, 0.6998, 0.0627], ["B", "2i", 0.4063, 0.2561, 0.1055], ["O", "2i", 0.0652, 0.3056, 0.7518], ["O", "2i", 0.0728, 0.6775, 0.6074], ["O", "2i", 0.1112, 0.9684, 0.7577], ["O", "2i", 0.1967, 0.6522, 0.0814], ["O", "2i", 0.2181, 0.1856, 0.989], ["O", "2i", 0.2453, 0.988, 0.5479], ["O", "2i", 0.3524, 0.6112, 0.4114], ["O", "2i", 0.3945, 0.6946, 0.918], ["O", "2i", 0.4044, 0.2911, 0.2456], ["O", "2i", 0.4214, 0.2443, 0.8199]], "relaxed_in": "r²SCAN", "starting_structure": "a guess, made by putting other elements into another crystal's structure, and relaxing or resizing it with learned potentials"}, "values": {"sites": {"Ca": {"Vzz_1e21_V_per_m2": -2.35, "asymmetry": 0.5, "isotope": "43Ca", "quadrupole_coupling_size_MHz": 2.32, "highest_NQR_line_MHz": 0.484}, "Bi1": {"Vzz_1e21_V_per_m2": -55.8, "asymmetry": 0.43, "Vzz_axis": "at 42° to its shortest bond (to O)", "isotope": "209Bi", "quadrupole_coupling_size_MHz": 570, "highest_NQR_line_MHz": 93.5}, "Bi2": {"Vzz_1e21_V_per_m2": -27.1, "asymmetry": 0.05, "Vzz_axis": "at 24° to its shortest bond (to O)", "isotope": "209Bi", "quadrupole_coupling_size_MHz": 276, "highest_NQR_line_MHz": 46.0}, "B1": {"Vzz_1e21_V_per_m2": 3.04, "asymmetry": 0.22, "isotope": "11B", "quadrupole_coupling_size_MHz": 2.99, "highest_NQR_line_MHz": 1.5}, "B2": {"Vzz_1e21_V_per_m2": -0.5, "asymmetry": 0.66, "isotope": "11B", "quadrupole_coupling_size_MHz": 0.493, "highest_NQR_line_MHz": 0.264}, "B3": {"Vzz_1e21_V_per_m2": 3.02, "asymmetry": 0.47, "isotope": "11B", "quadrupole_coupling_size_MHz": 2.96, "highest_NQR_line_MHz": 1.54}, "B4": {"Vzz_1e21_V_per_m2": 2.94, "asymmetry": 0.4, "isotope": "11B", "quadrupole_coupling_size_MHz": 2.89, "highest_NQR_line_MHz": 1.48}, "O1": {"Vzz_1e21_V_per_m2": -7.39, "asymmetry": 0.69, "isotope": "17O", "quadrupole_coupling_size_MHz": 4.58, "highest_NQR_line_MHz": 1.27}, "O2": {"Vzz_1e21_V_per_m2": -7.31, "asymmetry": 0.38, "isotope": "17O", "quadrupole_coupling_size_MHz": 4.52, "highest_NQR_line_MHz": 1.32}, "O3": {"Vzz_1e21_V_per_m2": 8.02, "asymmetry": 0.42, "isotope": "17O", "quadrupole_coupling_size_MHz": 4.96, "highest_NQR_line_MHz": 1.44}, "O4": {"Vzz_1e21_V_per_m2": -4.5, "asymmetry": 0.44, "isotope": "17O", "quadrupole_coupling_size_MHz": 2.79, "highest_NQR_line_MHz": 0.808}, "O5": {"Vzz_1e21_V_per_m2": 8.31, "asymmetry": 0.12, "isotope": "17O", "quadrupole_coupling_size_MHz": 5.14, "highest_NQR_line_MHz": 1.54}, "O6": {"Vzz_1e21_V_per_m2": 6.08, "asymmetry": 0.47, "isotope": "17O", "quadrupole_coupling_size_MHz": 3.76, "highest_NQR_line_MHz": 1.08}, "O7": {"Vzz_1e21_V_per_m2": 6.9, "asymmetry": 0.57, "isotope": "17O", "quadrupole_coupling_size_MHz": 4.27, "highest_NQR_line_MHz": 1.21}, "O8": {"Vzz_1e21_V_per_m2": 7.27, "asymmetry": 0.2, "isotope": "17O", "quadrupole_coupling_size_MHz": 4.5, "highest_NQR_line_MHz": 1.34}, "O9": {"Vzz_1e21_V_per_m2": 4.33, "asymmetry": 0.72, "isotope": "17O", "quadrupole_coupling_size_MHz": 2.68, "highest_NQR_line_MHz": 0.742}, "O10": {"Vzz_1e21_V_per_m2": 7.65, "asymmetry": 0.25, "isotope": "17O", "quadrupole_coupling_size_MHz": 4.73, "highest_NQR_line_MHz": 1.4}}}, "ground_state": {"method": "r²SCAN", "program": "dft", "energy_above_hull_meV_per_atom": 0, "magnetic_order": "none"}, "notes_on_the_results": {"notes": ["By Löwdin's projections, Bi1's p orbital along the axis of Vzz holds 0.66 electrons, and the two across it 0.48 each on average; Bi2's p orbital along the axis of Vzz holds 0.54 electrons, and the two across it 0.48 each on average. These counts move charge from anions to cations, so they compare only between sites with like neighbours, and to about 0.03 electron. In our tests an imbalance of under 0.2 electron followed the gradient poorly.", "The remaining notes are on the crystal's structure and ground state.", "Without spin–orbit coupling, a wide gap in r²SCAN of an oxide of Bi is typically within about 10% of the measured edge of absorption."]}, "run_times": {"this_property": ["r²SCAN single point with electric field gradients (34 atoms, 120 k-points, 800 eV cutoff): 52 s on 16 vCPUs (AMD EPYC).", "r²SCAN single point (34 atoms, 120 k-points): 39 s on 16 vCPUs (AMD EPYC).", "Together these used 24 vCPU-minutes."]}}